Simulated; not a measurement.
{"formula": "K2OsI2Cl4", "space_group": "C2/m", "property": "band gap", "method": {"name": "HSE06, without phonons or spin–orbit coupling", "program": "dft", "known_error": "In our one test on a magnet of a 4d or 5d metal HSE06's gap was about 2 eV wider than the measured one, and in 44 magnetic insulators of 3d metals it missed by 0.7 eV on average."}, "notes": ["Whether the gap is direct is judged in the zone of the magnetic cell, which is twice as large as the crystal's primitive cell and folds its bands.", "Spin–orbit coupling, which is left out, may change this gap.", "The remaining notes are on the crystal's structure and ground state.", "The magnetic orders were compared without spin–orbit coupling, which is strong on Os, and can change which is lowest.", "r²SCAN+rVV10 can choose the wrong magnetic order, or give one to a crystal that really has none."], "caution": "The crystal's structure or ground state is in some doubt; see the notes after the results.", "values": {"band_gap_eV": 1.31, "gap_type": "indirect", "least_direct_gap_eV": 1.53, "band_gap_with_spin_orbit_eV": null}, "structure": {"cell": {"a": 12.545, "b": 7.131, "c": 7.304, "beta": 124.4}, "sites": [["K", "4i", 0.2514, 0, 0.8003], ["Os", "2a", 0, 0, 0], ["I", "4i", 0.2555, 0, 0.3224], ["Cl", "8j", 0.0317, 0.2323, 0.8084]], "relaxed_in": "r²SCAN+rVV10", "starting_structure": "a calculated one from the Alexandria database"}, "ground_state": {"method": "r²SCAN+rVV10", "program": "dft", "energy_above_hull_meV_per_atom": 45, "band_gap_eV": 0.3, "band_gap_with_spin_orbit_eV": 0.21, "magnetic_order": "antiferromagnetic"}, "notes_on_the_results": {"notes": ["HSE06 with spin–orbit coupling isn't set up here for magnets. The change that the coupling makes in r²SCAN+rVV10 would leave a gap of 1.23 eV, but what it does to this partly filled shell there needn't hold in HSE06.", "The remaining notes are on the crystal's structure and ground state.", "The crystal's relaxation began in space group I4/mmm with 9 atoms in the primitive cell, and didn't keep that symmetry.", "By the formula's charges, its Os has four 5d electrons, and in an octahedron spin–orbit coupling usually leaves such an ion with no moment (J = 0). So the real crystal may well have no moments on Os, and no order of them. In our tests K₂OsBr₆ and Ba₂YIrO₆ kept their moments even with the coupling, though both are really non-magnetic (Warzanowski et al., doi:10.1103/PhysRevB.108.125120, 2023; and Hammerath et al., arXiv:1707.06027, 2017)."]}, "run_times": {"this_property": ["HSE06 single point with band energies (18 atoms, 15 k-points, bands at 9 k-points, spin-polarised): 73 s on 16 vCPUs (Intel Xeon)."]}}